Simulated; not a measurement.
{"formula": "MnFeP2", "space_group": "Pmc2_1", "property": "relaxed structure and formation energy", "method": {"name": "r²SCAN", "program": "dft", "known_error": "On magnetic metals in our tests, it missed measured formation enthalpies by 0.08 eV per atom and volumes by 2% on average. Its competing phases and elements may have used any of our builds. Put on one zero, their energies agreed within 0.13 meV per atom in nine of ten, but about one magnetic run in fifty ended in another state."}, "notes": ["A learned potential took the relaxation's first steps, and DFT finished it. No distortion of lower symmetry was looked for, except any that an order of spins or orbitals brings, so the crystal may be unstable against one.", "The hull is built from a list of measured and predicted phases of these elements, in the same method. Most of those were relaxed by a learned potential and then loosely by DFT, which in a few left the potential's cell as it was.", "In our tests the cohesive energies of 22 transition metals missed by 0.4 eV per atom on average, and a compound carries its elements' errors in proportion.", "The states at the Fermi level are averaged over about 0.1 eV.", "A label such as P1 counts that element's sites, in the structure's order.", "Our list of phases has no other structure of this formula, so none was compared.", "The relaxed crystal is itself among the listed phases, one from the Materials Project.", "r²SCAN puts the magnetic metals Cr, Fe and Co too low in energy beside many of their compounds, so one that has been made can seem unstable, most of all where that element is among its competing phases. In our tests, the formation energies of CoSb, Co₂P, Zr₂Co, HfCo₂, FeGe, FeSi and Cr₃Si lay about 0.1 to 0.2 eV per atom above measured ones, but those of Pt's alloys with Cr or Fe (CrPt₃, FePt, FePt₃ and Fe₃Pt) lay about as far below.", "r²SCAN can give a metal moments that are too large, or that the real one lacks, and can choose the wrong order."], "structure": {"cell": {"a": 3.168, "b": 5.792, "c": 5.163}, "sites": [["Mn", "2a", 0, 0.0458, 0], ["Fe", "2b", 0.5, 0.4452, -0.0047], ["P", "2a", 0, 0.3271, 0.6898], ["P", "2b", 0.5, 0.1858, 0.3104]], "relaxed_in": "r²SCAN", "before_relaxation": {"source": "a calculated one from the Materials Project", "space_group": "Pmc2_1", "cell": {"a": 3, "b": 5.776, "c": 5.183}, "sites": [["Mn", "2a", 0, 0.0513, 0], ["Fe", "2b", 0.5, 0.4503, 0.0006], ["P", "2a", 0, 0.3165, 0.688], ["P", "2b", 0.5, 0.1856, 0.3089]]}}, "values": {"formation_energy_eV_per_atom": -0.5, "energy_above_hull_meV_per_atom": 4, "cohesive_energy_eV_per_atom": 4.17, "band_gap_eV": 0.0, "states_at_fermi_level_per_eV_per_atom": 0.32, "unenhanced_sommerfeld_coefficient_mJ_per_K2_per_mol_of_atoms": 0.76, "density_g_per_cm3": 6.06, "volume_Å3_per_atom": 11.84, "magnetic_order": "antiferromagnetic", "kind_of_order_is_decided_in_this_method": true, "net_moment_μB_per_formula_unit": 0.0, "dimensions_of_bonding": 3, "is_polar": true, "nearest_neighbours_Å": {"Fe–P": 2.21, "Mn–P": 2.28}, "neighbours": {"Mn": "6 P at 2.28 to 2.39 Å, 2 Mn at 2.64 Å and 2 Fe at 2.80 Å [MnP₆ octahedron, angles 69 to 103°]", "Fe": "6 P (1 at 2.21, 2 at 2.29 and 3 at 2.34 Å), 2 Fe at 2.66 Å and 2 Mn at 2.80 Å [FeP₆ octahedron, angles 70 to 107°]", "P1": "2 Mn at 2.28 and 2.37 Å, 4 Fe (2 at 2.29 and 2 at 2.34 Å) and 2 P at 2.65 Å", "P2": "2 Fe at 2.21 and 2.34 Å, 4 Mn (2 at 2.29 and 2 at 2.39 Å) and 2 P at 2.65 Å"}, "lowest_mixture_of_other_formulas": [{"formula": "FeP", "space_group": "Pnma", "share_of_atoms": 0.5, "formation_energy_eV_per_atom": -0.45, "structure_is_from": "the Materials Project"}, {"formula": "MnP", "space_group": "Pnma", "share_of_atoms": 0.5, "formation_energy_eV_per_atom": -0.558, "structure_is_from": "the Materials Project"}], "energy_above_that_mixture_meV_per_atom": 4}, "notes_on_the_results": {"notes": ["Through its 6 P, Mn shares faces with 2 Mn, edges with 2 Mn and 4 Fe, and corners with 4 Mn (Mn–P–Mn 123°) and 8 Fe. Through its 6 P, Fe shares faces with 2 Fe, edges with 4 Mn and 2 Fe, and corners with 8 Mn and 4 Fe (Fe–P–Fe 127°).", "The formation energy is relative to antiferromagnetic δ-Mn (lower in r²SCAN than its usual form), ferromagnetic bcc Fe and black P (measured enthalpies usually start from red P or else from white P, which lies higher)."]}, "run_times": {"relaxation_and_ground_state": ["r²SCAN single point, 22 runs: from 10 s (8 atoms, 90 k-points, spin-polarised) to 3.1 min (16 atoms, 462 k-points, spin-polarised) on 4 vCPUs, summing to 19 min.", "r²SCAN single point, 15 runs (spin-polarised): from 10 s (16 atoms, 240 k-points, light settings) to 52 s (8 atoms, 432 k-points, light settings) on 16 vCPUs, summing to 4.7 min.", "r²SCAN relaxation, 2 runs (8 atoms, spin-polarised): 11 s (384 k-points, 7 steps) and 18 s (400 k-points, 10 steps) on 16 vCPUs (AMD EPYC).", "r²SCAN relaxation, 5 runs (spin-polarised): from 34 s (8 atoms, 360 k-points, 8 steps) to 66 s (8 atoms, 360 k-points, 15 steps) on 4 vCPUs, summing to 4.2 min.", "r²SCAN relaxation (8 atoms, 420 k-points, spin-polarised, 7 steps): 5 s on one H100 GPU.", "r²SCAN single point (8 atoms, 450 k-points, spin-polarised, light settings): 17 s on 16 vCPUs (AMD EPYC).", "r²SCAN single point with band energies (16 atoms, 462 k-points, bands at 208 k-points, spin-polarised): 5 s on one H100 GPU.", "Together these used 3.0 vCPU-hours and 10 s of an H100."]}}